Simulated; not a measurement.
{"material": "amorphous SiO₂/largely crystalline HfO₂ with an oxide layer of 50% Ta and 50% V", "family": "dipole layers between amorphous silica and largely crystalline hafnia", "design": {"dopant": "Ta", "codopant": "V", "share": 50}, "added_cations_1e14_per_cm2": {"Ta": 3.63, "V": 3.63}, "method": "Learned potentials made this structure. NEP89 quenched the two films, and PET-MAD relaxed them, and then, with every mass set to 25 u, melted the middle of the stack at 5000 K, held it at 3200 K for 4.5 ps, cooled it to 1400 K in 9 ps and then to 100 K, and relaxed it. r²SCAN at 500 eV (PAW, Γ point, dipole correction) then relaxed it for up to 12 steps, towards 0.12 eV/Å. Atoms tagged 0 stayed where the potentials put them, and those tagged 2 moved as one body. The undoped stacks' and crystalline oxides' values were calculated beforehand in the DFT code, with the same PAW files. A threshold shift is the vacuum step of a blank, which is the same stack with a layer of HfO₂, less this stack's.", "check_against_measurements": "This method missed its check: for six elements, differences between mean shifts were 0.32 V off, where 0.25 was allowed and predicting no change gives 0.44. That supports a large change's direction, and not its size. The other quantities are unchecked. No measured shift was compared for V.", "limits": "There is no silicon channel, gate metal or fixed charge, and the layer was put at the interface by hand. The potentials have no explicit long-range electrostatics. PET-MAD's energies favour large dipoles more than r²SCAN's do, so it probably exaggerates differences between layers. The slab's free faces can set its gap. The melt's height is fixed by an assumed volume for each oxide, which the added thickness mostly repeats.", "note": "This is one small glass. Its step scatters from glass to glass by 0.6 to 1.2 V, depending on the layer, so only the mean of many is a prediction. A state's shares are as the DFT code divides it among the atoms, and another division would give other shares.", "zero_of_the_shifts": "The blank only adds HfO₂ to HfO₂, which should shift nothing, yet its vacuum step lies 0.26 ± 0.05 V from that of the stack with no layer, for an unknown cause. So the zero of these shifts is unsure by about that much, and those from the blank were mostly more negative than the measured ones.", "threshold_shift_of_all_cells_V": {"mean": -0.324, "standard_error": 0.056, "cells": 124, "mean_from_the_stack_with_no_layer": -0.07}, "r2SCAN": {"vacuum_step_hafnia_less_silica_eV": -1.31, "slab_gap_eV": 2.322, "highest_filled_state_shares": {"O": 0.96, "Si": 0.0, "Hf": 0.04, "V": 0.0, "Ta": 0.0}, "lowest_empty_state_shares": {"O": 0.26, "Si": 0.0, "Hf": 0.01, "V": 0.7, "Ta": 0.03}, "threshold_shift_V": -0.618, "largest_force_left_eV_per_angstrom": 0.06, "dopants": {"Ta": {"effective_coordination_number": 5.15, "oxygen_bond_angstrom": 1.939, "share_of_its_oxygens_on_Si": 0.24, "share_of_its_oxygens_on_Hf": 0.53}, "V": {"effective_coordination_number": 4.02, "oxygen_bond_angstrom": 1.739, "share_of_its_oxygens_on_Si": 0.12, "share_of_its_oxygens_on_Hf": 0.59}}, "Si_O_Si_bridges": 45, "oxygens_on_one_Si": 6, "O_O_bonds": 0}, "structure_from_the_learned_potentials": {"cell_angstrom": [10.5, 10.5, 30.0], "elements": "O O O O Si O O Si Si Si O O Si O O O O Si Si O O O O O Si Si O Si O O O O O Si Si Si O Si Si Si Si O O O O O O Si O O O O O O O O O O Si Si Si O O Si O O Si O O O Si O O O O O Hf O O Hf O O O O Hf O O O O O O O Hf O Hf O Hf O O Hf O O Hf Hf Hf Hf O Hf Hf O O Hf O O Hf O O O O O O Hf Hf O Hf O O O O O Hf Hf Hf O O Hf O Hf O O Hf O O O O V O O O O O O O O O O Ta V Ta O O Ta O O O O V Ta O V O O", "tags": "1011010000011000100100010110010101111111100011011001010111101110100100012111122221221221111122111222111211122112121221212111211212122222122112221111111111111111111111111111", "positions_angstrom": [[2.457, 6.584, 10.428], [8.428, 9.501, 7.48], [1.199, 2.536, 9.708], [0.544, 6.488, 12.767], [6.46, 1.243, 6.004], [9.561, 8.442, 13.896], [7.334, 5.438, 5.721], [0.918, 10.482, 6.518], [5.293, 10.36, 8.248], [8.407, 6.592, 6.179], [3.147, 2.494, 6.087], [9.056, 4.754, 12.598], [5.909, 8.937, 10.579], [2.041, 4.934, 6.057], [6.105, 4.55, 7.97], [6.341, 0.931, 7.596], [5.26, 10.267, 9.856], [0.314, 2.493, 8.33], [7.405, 8.448, 8.176], [1.917, 9.985, 10.185], [0.814, 1.424, 7.24], [8.409, 8.034, 5.348], [5.873, 8.886, 7.787], [4.676, 5.186, 10.204], [0.693, 5.272, 6.925], [5.09, 0.049, 12.859], [5.556, 1.443, 12.154], [3.574, 0.929, 6.132], [9.287, 2.164, 8.724], [5.275, 2.71, 9.743], [3.861, 0.274, 7.608], [3.608, 10.147, 12.331], [2.281, 0.068, 5.62], [0.616, 9.479, 9.337], [0.538, 7.956, 13.438], [10.498, 5.158, 12.02], [5.994, 4.246, 20.143], [1.003, 6.554, 9.708], [9.028, 1.269, 10.055], [7.454, 4.57, 12.637], [2.102, 10.256, 11.788], [7.872, 6.982, 7.671], [10.147, 10.115, 5.569], [5.003, 0.852, 5.334], [6.019, 9.279, 12.193], [0.275, 7.986, 9.814], [0.218, 3.897, 7.589], [6.29, 2.218, 10.933], [1.658, 1.295, 12.053], [9.927, 5.966, 6.154], [1.153, 6.205, 8.152], [4.839, 7.763, 10.357], [7.592, 0.254, 5.343], [1.212, 9.131, 12.552], [3.555, 4.084, 8.097], [7.454, 1.206, 10.37], [4.17, 6.513, 12.507], [7.0, 3.573, 11.454], [0.799, 2.441, 11.31], [6.264, 4.364, 6.339], [4.004, 6.486, 10.888], [9.824, 10.375, 9.772], [10.496, 5.51, 10.43], [4.898, 4.13, 9.011], [9.734, 1.99, 11.332], [6.743, 2.852, 5.889], [3.355, 4.049, 6.472], [0.966, 3.842, 12.109], [0.94, 9.397, 7.722], [4.732, 4.597, 5.783], [8.635, 9.6, 5.871], [7.316, 8.558, 9.821], [4.559, 9.537, 22.851], [8.208, 10.412, 18.57], [3.161, 7.811, 20.999], [7.557, 5.302, 16.642], [9.645, 4.322, 19.423], [7.328, 0.79, 24.611], [2.03, 9.535, 22.645], [0.788, 2.537, 24.233], [7.327, 7.793, 24.622], [8.473, 7.963, 20.708], [7.327, 4.286, 24.617], [4.884, 4.291, 24.659], [4.592, 0.622, 19.403], [4.884, 7.785, 24.662], [4.563, 2.539, 22.846], [10.482, 9.619, 15.972], [10.205, 3.949, 17.429], [8.337, 4.279, 21.043], [3.351, 6.159, 19.035], [4.611, 8.121, 17.063], [6.033, 2.538, 24.24], [9.806, 9.536, 22.854], [4.38, 4.378, 18.875], [3.261, 4.392, 21.011], [7.162, 2.403, 20.527], [4.886, 0.789, 24.662], [7.279, 6.046, 22.662], [6.031, 9.537, 24.243], [1.128, 8.004, 17.622], [0.007, 1.211, 17.676], [6.544, 7.124, 16.789], [0.782, 6.038, 24.236], [2.156, 2.651, 20.51], [4.482, 7.886, 19.348], [0.741, 1.19, 20.232], [3.445, 7.787, 23.13], [6.027, 6.038, 24.243], [0.694, 4.195, 20.683], [0.715, 7.668, 20.597], [8.692, 7.789, 23.144], [8.844, 2.466, 19.276], [7.277, 9.539, 22.658], [7.027, 6.053, 20.48], [4.562, 6.039, 22.843], [10.14, 4.291, 24.664], [10.451, 9.606, 19.366], [2.081, 7.79, 24.609], [4.992, 0.428, 17.088], [9.808, 6.041, 22.85], [1.927, 6.011, 20.52], [1.712, 9.572, 20.521], [3.104, 0.742, 21.021], [3.448, 4.288, 23.128], [5.861, 0.763, 20.978], [7.206, 7.693, 14.719], [2.034, 2.54, 22.645], [5.928, 6.449, 18.627], [2.081, 4.284, 24.602], [7.198, 9.6, 20.566], [3.45, 0.788, 23.128], [8.696, 4.289, 23.142], [10.141, 0.789, 24.662], [9.81, 2.541, 22.85], [0.786, 9.535, 24.235], [8.431, 0.722, 21.046], [8.698, 0.788, 23.14], [2.081, 0.785, 24.599], [5.885, 7.711, 20.85], [9.876, 7.667, 19.01], [2.031, 6.044, 22.649], [10.139, 7.786, 24.666], [7.283, 2.543, 22.656], [3.175, 9.563, 19.121], [1.397, 8.811, 16.206], [3.896, 2.468, 19.392], [7.158, 2.364, 16.398], [4.535, 8.364, 14.532], [5.449, 5.912, 15.268], [5.209, 0.184, 14.468], [1.787, 5.22, 16.063], [4.989, 4.013, 17.039], [6.917, 3.933, 14.034], [0.57, 5.919, 18.81], [8.68, 7.869, 17.096], [6.502, 4.022, 15.899], [9.842, 0.862, 19.047], [8.566, 8.97, 15.482], [2.85, 9.889, 16.056], [8.57, 6.008, 19.16], [6.961, 0.615, 17.203], [6.344, 1.72, 18.746], [1.433, 7.771, 14.816], [2.246, 3.814, 18.5], [8.285, 0.29, 15.678], [1.196, 4.759, 17.463], [5.598, 6.972, 13.746], [6.788, 6.046, 12.527], [4.527, 9.522, 15.903], [6.683, 9.229, 16.472], [5.841, 9.469, 19.069]]}, "structure_after_r2SCAN": {"cell_angstrom": [10.5, 10.5, 30.0], "elements": "O O O O Si O O Si Si Si O O Si O O O O Si Si O O O O O Si Si O Si O O O O O Si Si Si O Si Si Si Si O O O O O O Si O O O O O O O O O O Si Si Si O O Si O O Si O O O Si O O O O O Hf O O Hf O O O O Hf O O O O O O O Hf O Hf O Hf O O Hf O O Hf Hf Hf Hf O Hf Hf O O Hf O O Hf O O O O O O Hf Hf O Hf O O O O O Hf Hf Hf O O Hf O Hf O O Hf O O O O V O O O O O O O O O O Ta V Ta O O Ta O O O O V Ta O V O O", "tags": "1011010000011000100100010110010101111111100011011001010111101110100100012111122221221221111122111222111211122112121221212111211212122222122112221111111111111111111111111111", "positions_angstrom": [[2.464, 6.598, 10.397], [8.428, 9.501, 7.48], [1.194, 2.523, 9.71], [0.621, 6.429, 12.728], [6.46, 1.243, 6.004], [9.643, 8.416, 13.734], [7.334, 5.438, 5.721], [0.918, 10.482, 6.518], [5.293, 10.36, 8.248], [8.407, 6.592, 6.179], [3.147, 2.494, 6.087], [9.067, 4.768, 12.555], [5.917, 8.918, 10.536], [2.041, 4.934, 6.057], [6.105, 4.55, 7.97], [6.341, 0.931, 7.596], [5.257, 10.256, 9.85], [0.314, 2.493, 8.33], [7.405, 8.448, 8.176], [1.962, 9.988, 10.121], [0.814, 1.424, 7.24], [8.409, 8.034, 5.348], [5.873, 8.886, 7.787], [4.658, 5.157, 10.217], [0.693, 5.272, 6.925], [5.138, 0.06, 12.784], [5.606, 1.45, 12.086], [3.574, 0.929, 6.132], [9.287, 2.164, 8.724], [5.266, 2.69, 9.701], [3.861, 0.274, 7.608], [3.658, 10.167, 12.262], [2.281, 0.068, 5.62], [0.634, 9.467, 9.328], [0.626, 7.916, 13.34], [10.526, 5.12, 11.994], [6.102, 4.279, 19.921], [1.004, 6.549, 9.7], [9.039, 1.246, 10.035], [7.468, 4.581, 12.48], [2.153, 10.24, 11.721], [7.872, 6.982, 7.671], [10.147, 10.115, 5.569], [5.003, 0.852, 5.334], [6.041, 9.252, 12.149], [0.281, 7.981, 9.823], [0.218, 3.897, 7.589], [6.326, 2.205, 10.848], [1.649, 1.249, 12.034], [9.927, 5.966, 6.154], [1.153, 6.205, 8.152], [4.86, 7.74, 10.287], [7.592, 0.254, 5.343], [1.311, 9.064, 12.442], [3.555, 4.084, 8.097], [7.462, 1.156, 10.31], [4.17, 6.545, 12.457], [7.078, 3.568, 11.29], [0.792, 2.402, 11.306], [6.264, 4.364, 6.339], [4.004, 6.49, 10.846], [9.85, 10.364, 9.763], [10.525, 5.475, 10.408], [4.898, 4.13, 9.011], [9.725, 1.962, 11.324], [6.743, 2.852, 5.889], [3.355, 4.049, 6.472], [0.969, 3.795, 12.114], [0.94, 9.397, 7.722], [4.732, 4.597, 5.783], [8.635, 9.6, 5.871], [7.339, 8.556, 9.814], [4.658, 9.577, 22.611], [8.298, 10.461, 18.32], [3.246, 7.852, 20.766], [7.644, 5.325, 16.442], [9.75, 4.354, 19.172], [7.427, 0.831, 24.371], [2.129, 9.576, 22.405], [0.887, 2.578, 23.993], [7.426, 7.834, 24.383], [8.56, 7.988, 20.484], [7.426, 4.326, 24.377], [4.983, 4.332, 24.42], [4.69, 0.657, 19.186], [4.983, 7.826, 24.422], [4.662, 2.58, 22.606], [10.553, 9.654, 15.796], [10.305, 3.958, 17.178], [8.446, 4.317, 20.803], [3.456, 6.196, 18.812], [4.703, 8.14, 16.908], [6.132, 2.578, 24.0], [9.905, 9.577, 22.614], [4.474, 4.411, 18.676], [3.362, 4.43, 20.765], [7.268, 2.454, 20.292], [4.985, 0.83, 24.422], [7.378, 6.086, 22.422], [6.13, 9.577, 24.003], [1.235, 8.04, 17.458], [0.073, 1.238, 17.426], [6.638, 7.153, 16.601], [0.881, 6.078, 23.996], [2.255, 2.68, 20.277], [4.58, 7.922, 19.143], [0.855, 1.234, 19.96], [3.544, 7.828, 22.891], [6.126, 6.079, 24.003], [0.793, 4.222, 20.437], [0.809, 7.689, 20.357], [8.791, 7.83, 22.904], [8.946, 2.499, 19.043], [7.376, 9.579, 22.418], [7.143, 6.098, 20.256], [4.661, 6.08, 22.603], [10.239, 4.332, 24.424], [10.531, 9.64, 19.151], [2.18, 7.831, 24.369], [5.074, 0.462, 16.923], [9.907, 6.082, 22.61], [2.02, 6.041, 20.274], [1.807, 9.61, 20.286], [3.201, 0.772, 20.79], [3.547, 4.329, 22.888], [5.97, 0.806, 20.757], [7.287, 7.742, 14.515], [2.133, 2.58, 22.405], [6.045, 6.481, 18.429], [2.18, 4.325, 24.362], [7.3, 9.644, 20.343], [3.548, 0.828, 22.888], [8.794, 4.33, 22.903], [10.24, 0.83, 24.422], [9.909, 2.582, 22.61], [0.885, 9.576, 23.995], [8.547, 0.759, 20.8], [8.797, 0.829, 22.9], [2.18, 0.826, 24.359], [5.976, 7.734, 20.647], [9.98, 7.691, 18.778], [2.13, 6.084, 22.409], [10.238, 7.826, 24.427], [7.382, 2.584, 22.416], [3.262, 9.596, 18.894], [1.483, 8.872, 16.054], [3.997, 2.501, 19.175], [7.282, 2.422, 16.21], [4.609, 8.41, 14.4], [5.54, 5.977, 15.11], [5.289, 0.225, 14.38], [1.873, 5.207, 15.79], [5.05, 4.036, 16.832], [6.87, 3.925, 13.839], [0.674, 5.929, 18.554], [8.764, 7.899, 16.903], [6.566, 4.057, 15.716], [9.929, 0.888, 18.811], [8.654, 9.006, 15.293], [2.921, 9.936, 15.895], [8.683, 6.039, 18.93], [7.047, 0.663, 16.973], [6.448, 1.759, 18.528], [1.524, 7.776, 14.716], [2.358, 3.856, 18.264], [8.327, 0.319, 15.41], [1.297, 4.758, 17.199], [5.672, 7.03, 13.585], [6.796, 6.049, 12.337], [4.605, 9.553, 15.766], [6.768, 9.255, 16.305], [5.932, 9.499, 18.877]]}, "run_times": ["melt and quench of 2 cells with the learned potential PET-MAD, 64 runs (172 atoms): 1,992 to 7,139 s each on 4 vCPUs (AMD EPYC, Intel Xeon).", "r²SCAN relaxation, 128 runs (172 atoms): 123 to 1,000 s each on 16 vCPUs (AMD EPYC, Intel Xeon).", "HSE06 single point, 4 runs (172 atoms): 624 to 1,039 s each on 16 vCPUs (AMD EPYC, Intel Xeon)."]}